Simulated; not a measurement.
{"subject": "Diffusion of one Cu adatom on Mo(110) with Co in a quarter of its top layer", "series": ["Adatoms on Mo(110) with Co in a quarter of its top layer, in which the adatom changes", "Cu adatoms on Mo(110), with a solute in a quarter of its top layer, in which the solute changes"], "substrate": "The cell has Co₄Mo₆₀ and one adatom, in 10.84 × 10.84 Å at 109°, and is 22.1 Å high. It was cut from the bcc crystal (a = 3.130 Å in PBEsol), with close-packed rows along x, and its lowest 32 atoms are held. The added element's arrangement is a chosen model, p(2×2), and wasn't compared with others, such as mixed, clustered or misfitted ones. In PBEsol the slab's moments of over 0.3 μB are all parallel. The clean slab was relaxed in each semilocal method, also from one random shake, which found nothing lower by over 0.02 eV. No other reconstruction was tried, whatever the real face does.", "method": {"PBEsol": "Plane-wave PAW in the DFT code, with a cutoff of 420 eV (the middle of a smooth one), 3 × 3 k-points centred on Γ, Gaussian smearing of 0.15 eV extrapolated to zero, and a dipole correction. Spin is collinear, with a free moment. Each site and saddle is converged to 0.03 eV/Å on DFT's own forces, and each saddle's DFT curvature along its path is negative or nearly zero, unless a doubt says otherwise. Forces had an SCF tolerance of 1e-6 eV an atom, which is looser than the default. Each energy had the default, and the program's search for lower electronic states. In a magnetic slab that search keeps the order of the slab's moments.", "r²SCAN+rVV10": "Converged in the same way at its own lattice constant (+0.4%), with a cutoff of 510 eV. Its points began at PBEsol's, and it had no search of its own for other sites or paths.", "RPBE": "Converged in the same way at its own lattice constant (+1.4%), with a cutoff of 420 eV. Its points began at PBEsol's, and it had no search of its own for other sites or paths.", "search": "The learned potential PET-OMat-S v1.0.0, corrected to this case's 48 PBEsol points, proposed the structures. From 13 unlike places it found 3 sites and traced 7 paths between sites, and 6 exchanges with one surface atom, of which DFT followed the lowest if it came within about 0.6 eV of the hops. Every energy here is DFT's, but which sites a saddle joins, and the stability of each point in other directions, rest on that corrected potential.", "left_out": "The energies have no zero-point or thermal part, and no spin–orbit coupling. The cell is neutral, and the surface has no defects but those named."}, "known_errors": ["No measurement on a strained, capped, alloyed or partly covered metal was compared. Against 87 measured barriers on flat faces, mostly of metals, r²SCAN+rVV10's median error is 26% (0.08 eV), more often too high than too low, which misses our mark of 20%. Between cases that share an adatom or a substrate and differ by over 0.1 eV, it has the right order in 169 of 186 pairs, with a mean error of 47% of the mean difference. The measurements have errors too, and those of different laboratories sometimes differ severalfold. On the 67 that all three have, the median errors are 25% in r²SCAN+rVV10, 26% in PBEsol and 19% in RPBE.", "Against 26 measured adsorption energies of metal atoms, nearly all on metals, r²SCAN+rVV10's median error is 26% (0.53 eV; always guessing the measured median gives 15%), and it binds too strongly in 21. That misses our mark of 10%.", "A harder search from other starts, begun on another potential, was made for 24 random cases of this sort. It changed none of 31 barriers by over 0.03 eV, and 2 more had a value in only one of the searches. Rearranged structures are only met by chance, and it met one over 0.1 eV below the usual search's lowest in 1 of those cases. In one its lowest site was 1.6 eV (20%) higher.", "In 15 random cases on flat metals, two more layers with a finer k-mesh and more vacuum changed barriers by a mean of 0.01 eV (2% of their mean size) and at most 0.03 eV, and adsorption energies by a mean of 0.04 eV (1% or less of their mean size) and at most 0.14 eV. In 1 case the larger cell gave no barrier. In one more the two cells' lowest sites were unlike structures, 2.8 eV apart.", "In 11 random cases on flat metals, a wider cell changed barriers by a mean of 0.01 eV (3% of their mean size) and at most 0.07 eV, and adsorption energies by a mean of 0.04 eV (1% of their mean size) and at most 0.11 eV. In one more the two cells' lowest sites were unlike structures, 1.1 eV apart."], "meanings": "An adsorption energy is from the clean slab and the free atom, and is negative where the atom binds. A barrier for hopping is the highest saddle on the lowest route that was found from the adatom's lowest site to a copy of it, less that site's energy. A structure counts as rearranged, and not as a site, if an atom of the slab has left its place, or if the adatom lies over 2 Å below where it would touch the slab from above (by covalent radii). In an exchange the adatom takes a surface atom's place, and that atom becomes the adatom. Its barrier also counts from the lowest site.", "energies_eV": {"barrier for hopping, in the easiest direction": {"PBEsol": 0.567, "r²SCAN+rVV10": 0.454, "RPBE": 0.364}, "barrier for exchange with a surface atom": {"PBEsol": 1.173, "r²SCAN+rVV10": 1.364, "RPBE": 1.257}, "adsorption energy": {"PBEsol": -3.919, "r²SCAN+rVV10": -3.849, "RPBE": -3.011}}, "agreement_between_methods": ["The barrier for hopping spans 0.203 eV among these 3 methods, or 44% of their mean size.", "The adsorption energy spans 0.908 eV among these 3 methods, or 25% of their mean size.", "Of the easiest hop and exchange, the easiest hop is lower in PBEsol, r²SCAN+rVV10 and RPBE.", "They agree on the sign of each energy that more than one of them gives."], "rates_per_second": {"about": "At 25, 100, 250 and 400 °C, for crossing one copy of that saddle from the site that its barrier counts from, by transition-state theory with no tunnelling or recrossing. Every method takes PBEsol's prefactors, which treat the adatom alone, on a held slab, as a quantum harmonic oscillator. The prefactors haven't been checked against measurements, and an error of 0.1 eV in a barrier changes a rate 49-fold at 25 °C and 5.6-fold at 400 °C.", "hopping, in the easiest direction": {"prefactor": "2.8e12, 2.8e12, 2.8e12, 2.8e12 (from vibrations of 2.5, 3.9 and 5.1 THz at the site, and 3.2 and 5.5 THz across the saddle)", "PBEsol": "7.4e2, 6.2e4, 9.7e6, 1.6e8", "r²SCAN+rVV10": "6.0e4, 2.1e6, 1.2e8, 1.1e9", "RPBE": "2.0e6, 3.4e7, 8.8e8, 5.3e9", "fastest_over_slowest": "2.7e3, 5.5e2, 90, 33"}, "exchange with a surface atom": {"prefactor": "2.8e12, 2.8e12, 2.8e12, 2.8e12 (assumed to be that for hopping in the easiest direction, so these rates may be tenfold off or more)", "PBEsol": "4.2e-8, 4.1e-4, 1.4e1, 4.6e3", "r²SCAN+rVV10": "2.5e-11, 1.1e-6, 2.0e-1, 1.7e2", "RPBE": "1.6e-9, 3.0e-5, 2.2e0, 1.1e3", "fastest_over_slowest": "1.7e3, 3.8e2, 69, 27"}}, "routes_in_PBEsol": {"barrier for hopping, in the easiest direction": "Routes of this height span the whole plane. On the corrected potential one of them has 2 moves, of 3.7 and 1.8 Å, and advances by (1.8, -5.1) Å.", "barrier for exchange with a surface atom": "On the corrected potential the Co atom that is pushed out ends 2.8 Å from where the adatom was."}, "sites_and_saddles_in_PBEsol": {"lowest site": {"place": "0.3 Å from a long bridge (the lattice's own site)", "nearest_neighbours_A": "1 Co at 2.33, 1 Mo at 2.52, 2 Mo at 2.71", "height_over_the_clean_slab's_outermost_atom_A": 1.56, "most_displaced_atom_of_the_slab": "Co, by 0.22 Å", "adatom's_Bader_charge_e": -0.24, "adatom's_Hirshfeld_moment_muB_along_the_top_layer's": 0.01, "change_in_the_work_function_eV": -0.02, "atoms_around_the_adatom_A": "Cu 0.00 0.00 0.00; Co 0.84 1.19 -1.82; Mo -1.15 -1.62 -1.55; Mo -2.01 0.97 -1.53; Mo 1.59 -1.57 -1.53; Mo -0.21 -0.30 -3.64; Mo -0.21 3.53 -1.55; Mo 3.40 0.98 -1.55"}, "saddle of the hop": {"energy_over_the_lowest_site_eV": 0.567, "place": "a short bridge", "nearest_neighbours_A": "1 Mo at 2.45, 1 Mo at 2.49", "height_over_the_clean_slab's_outermost_atom_A": 2.0, "most_displaced_atom_of_the_slab": "Mo, by 0.09 Å", "adatom's_Bader_charge_e": -0.22, "adatom's_Hirshfeld_moment_muB_along_the_top_layer's": 0.0, "change_in_the_work_function_eV": -0.15, "adatom's_rough_share_of_the_motion_along_the_path": 0.98, "atoms_around_the_adatom_A": "Cu 0.00 0.00 0.00; Mo -0.39 1.31 -2.04; Mo 0.60 -1.37 -1.99; Mo 2.35 1.19 -1.98; Co -2.13 -1.31 -2.18; Mo -3.05 1.22 -1.98; Co 3.29 -1.31 -2.19"}, "saddle of the exchange": {"energy_over_the_lowest_site_eV": 1.173, "nearest_neighbours_A": "1 Co at 2.17, 1 Mo at 2.50, 2 Mo at 2.52, 1 Mo at 2.71", "height_over_the_clean_slab's_outermost_atom_A": 0.54, "most_displaced_atom_of_the_slab": "Co, by 1.51 Å, with its neighbours 1 Cu at 2.17, 1 Mo at 2.29, 2 Mo at 2.40, 1 Mo at 2.67 Å", "adatom's_Bader_charge_e": -0.4, "adatom's_Hirshfeld_moment_muB_along_the_top_layer's": 0.0, "change_in_the_work_function_eV": 0.17, "adatom's_rough_share_of_the_motion_along_the_path": 0.34, "atoms_around_the_adatom_A": "Cu 0.00 0.00 0.00; Co -1.26 -1.77 0.10; Mo 1.40 1.98 -0.58; Mo 2.34 -0.76 -0.55; Mo -1.50 1.95 -0.55; Mo 0.38 0.54 -2.63; Mo 0.39 -3.40 -0.54; Mo -3.34 -0.77 -0.54; Mo 1.25 -1.98 -2.59; Mo -2.28 0.52 -2.59; Mo -1.43 -2.02 -2.55; Mo 3.12 0.52 -2.62; Mo -0.55 3.11 -2.63"}, "end of the exchange": {"nearest_neighbours_A": "1 Co at 2.33, 1 Mo at 2.53, 2 Mo at 2.69, 1 Mo at 2.78, 2 Mo at 2.80, 1 Mo at 2.90, 2 Mo at 2.97", "height_over_the_clean_slab's_outermost_atom_A": -0.02, "most_displaced_atom_of_the_slab": "Co, by 2.27 Å, with its neighbours 1 Mo at 2.28, 1 Cu at 2.33, 2 Mo at 2.56 Å", "place": "in the place of the atom that it pushed out", "adatom's_Bader_charge_e": -0.38, "adatom's_Hirshfeld_moment_muB_along_the_top_layer's": -0.02, "change_in_the_work_function_eV": -0.07, "atoms_around_the_adatom_A": "Cu 0.00 0.00 0.00; Co -1.05 -1.48 1.46; Mo 0.79 1.11 -2.13; Mo 2.68 -0.17 0.01; Mo -1.06 2.47 0.01; Mo -1.06 -1.50 -2.09; Mo 0.70 -2.71 0.05; Mo -2.79 -0.24 0.05; Mo 1.68 2.37 -0.02; Mo 1.62 -1.43 -2.04; Mo -1.89 1.05 -2.04; Mo -2.07 -2.92 0.02"}, "other site 1": {"energy_over_the_lowest_site_eV": 0.258, "place": "0.2 Å from a threefold site", "nearest_neighbours_A": "1 Co at 2.36, 2 Mo at 2.53", "height_over_the_clean_slab's_outermost_atom_A": 1.66, "most_displaced_atom_of_the_slab": "Co, by 0.16 Å", "adatom's_Bader_charge_e": -0.22, "adatom's_Hirshfeld_moment_muB_along_the_top_layer's": 0.03, "change_in_the_work_function_eV": -0.06, "atoms_around_the_adatom_A": "Cu 0.00 0.00 0.00; Co 1.18 -0.83 -1.87; Mo 0.16 1.90 -1.66; Mo -1.74 -0.78 -1.66; Mo -2.57 1.82 -1.66; Mo 2.85 1.81 -1.68; Mo -0.76 -3.29 -1.68; Mo -0.73 0.51 -3.72; Mo 1.95 -3.31 -1.65; Mo 3.77 -0.73 -1.65"}}, "clean_surface": {"work_function_eV": {"PBEsol": 4.54, "r²SCAN+rVV10": 4.56, "RPBE": 4.27}, "top_layer's_d_band_centre_from_the_Fermi_level_eV": {"PBEsol": {"Co": -1.23, "Mo": -0.23}}, "largest_Hirshfeld_moment_of_an_atom_muB": {"PBEsol": 1.07, "r²SCAN+rVV10": 1.86, "RPBE": 1.45}}, "free_atom": {"moment_muB": {"PBEsol": 1.0, "r²SCAN+rVV10": 1.0, "RPBE": 1.0}}, "run_times": ["r²SCAN+rVV10 relaxation of a bulk metal in the DFT code (1 atoms): 9 s on 8 vCPUs (AMD EPYC).", "r²SCAN+rVV10 relaxation of a clean slab (64 atoms): 568 s on 16 vCPUs (AMD EPYC).", "PBEsol relaxation of a bulk metal in the DFT code (1 atoms): 7 s on 8 vCPUs (AMD EPYC).", "PBEsol relaxation of a clean slab, 2 runs (64 atoms): 47 to 520 s each on 16 vCPUs (AMD EPYC).", "search for sites and paths on the learned potential PET-OMat-S v1.0.0 (65 atoms): 164 s on 8 vCPUs (Intel Xeon).", "PBEsol single points that steer the search in the DFT code, 12 runs (65 atoms): 140 to 380 s each on 16 vCPUs (AMD EPYC, Intel Xeon).", "search for sites and paths on the learned potential PET-OMat-S v1.0.0, corrected to the DFT points so far, 6 runs (65 atoms): 237 to 350 s each on 8 vCPUs (AMD EPYC, Intel Xeon).", "PBEsol points that settle a minimum, and its search for lower states, in the DFT code, 4 runs (65 atoms): 472 to 2,617 s each on 16 vCPUs (AMD EPYC, Intel Xeon).", "PBEsol points that settle a saddle, and its search for lower states, in the DFT code, 5 runs (65 atoms): 692 to 1,313 s each on 16 vCPUs (AMD EPYC, AMD EPYC 9755, Intel Xeon).", "PBEsol single point of a clean slab, with the search for lower states, in the DFT code (64 atoms): 553 s on 16 vCPUs (AMD EPYC).", "PBEsol states of a free atom in the DFT code (1 atoms): 11 s on 8 vCPUs (AMD EPYC).", "PBEsol single points for the adatom's vibrations in the DFT code, 2 runs (65 atoms): 323 to 724 s each on 16 vCPUs (AMD EPYC, Intel Xeon).", "r²SCAN+rVV10 single point of a clean slab, with the search for lower states, in the DFT code (64 atoms): 442 s on 16 vCPUs (AMD EPYC).", "r²SCAN+rVV10 states of a free atom in the DFT code (1 atoms): 30 s on 8 vCPUs (AMD EPYC).", "r²SCAN+rVV10 points that settle a minimum, and its search for lower states, in the DFT code, 2 runs (65 atoms): 2,042 to 2,084 s each on 16 vCPUs (AMD EPYC, Intel Xeon).", "r²SCAN+rVV10 points that settle a saddle, and its search for lower states, in the DFT code, 2 runs (65 atoms): 2,908 to 4,598 s each on 16 vCPUs (AMD EPYC 9755, Intel Xeon 6975P-C).", "RPBE relaxation of a bulk metal in the DFT code (1 atoms): 7 s on 8 vCPUs (AMD EPYC).", "RPBE relaxation of a clean slab, 2 runs (64 atoms): 39 to 566 s each on 16 vCPUs (AMD EPYC).", "RPBE single point of a clean slab, with the search for lower states, in the DFT code (64 atoms): 511 s on 16 vCPUs (AMD EPYC).", "RPBE states of a free atom in the DFT code (1 atoms): 11 s on 8 vCPUs (AMD EPYC).", "RPBE points that settle a minimum, and its search for lower states, in the DFT code, 2 runs (65 atoms): 903 to 930 s each on 16 vCPUs (AMD EPYC, Intel Xeon 6975P-C).", "RPBE points that settle a saddle, and its search for lower states, in the DFT code, 2 runs (65 atoms): 756 to 2,629 s each on 16 vCPUs (AMD EPYC, Intel Xeon)."]}